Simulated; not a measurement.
{"formula": "Cs2BaI4", "space_group": "C2/m", "property": "refractive index and optical absorption", "method": {"name": "r²SCAN+rVV10 by independent particles, moved to HSE06's gap, without excitons, local fields, phonons or spin–orbit coupling", "program": "dft", "known_error": "In our tests on 54 crystals with direct gaps over 1.2 eV, it missed the refractive index measured below the gap by 3% on average, while Abbe numbers were about a quarter too high, and absorption near the edge was often only half the measured."}, "notes": ["If p, d or f levels of I form a band edge, spin–orbit coupling mixes them, which can brighten a weak or forbidden transition, though not one that parity forbids, and can shrink the spread between polarisations.", "The onsets rest on HSE06's gap, which is too narrow in such halides, and leave out excitons, which lower a real edge and so take back part of that error. In our tests on five, that gap lay from 1.5 eV under the measured edge of absorption to 0.3 above it.", "Coordinates of k are in the reciprocal axes of the conventional cell.", "The remaining notes are on the crystal's structure and ground state.", "The gap of a halide in r²SCAN+rVV10 is typically 25 to 35% too narrow, by our tests.", "With spin–orbit coupling a gap in r²SCAN+rVV10 is usually too narrow, so it needn't be nearer the real one than the gap without."], "caution": "Some of these results are doubtful; see the notes after them.", "structure": {"cell": {"a": 14.627, "b": 5.153, "c": 10.377, "beta": 115.28}, "sites": [["Cs", "4i", 0.3488, 0, 0.3321], ["Ba", "2a", 0, 0, 0], ["I", "4i", 0.0711, 0, 0.3581], ["I", "4i", 0.3313, 0, 0.9329]], "relaxed_in": "r²SCAN+rVV10", "starting_structure": "a calculated one from the Alexandria database"}, "values": {"refractive_index_at_long_wavelengths": 1.81, "electronic_permittivity": 3.28, "refractive_index_at_589_nm": 1.86, "refractive_index_at_589_nm_by_polarisation": {"at 14° from a": 1.84, "along b": 1.86, "at 39° from c": 1.87}, "birefringence_at_long_wavelengths": 0.024, "birefringence_at_589_nm": 0.026, "abbe_number": 26, "onset_of_direct_absorption_at_1_per_μm_eV": 4.9, "onset_above_band_gap_eV": 0.64, "onset_of_direct_absorption_at_10_per_μm_eV": 5.33, "direct_absorption_at_589_nm_per_μm": 0, "efficiency_of_an_ideal_solar_cell_0.5_μm_thick_by_direct_absorption_percent": 0.0}, "ground_state": {"method": "r²SCAN+rVV10", "program": "dft", "energy_above_hull_meV_per_atom": 49, "magnetic_order": "none"}, "notes_on_the_results": {"notes": ["Every transition is moved up by 0.60 eV, which makes the least direct gap 4.56 eV, as in HSE06. The band gap in HSE06 is 4.26 eV, and without phonons nothing is absorbed between the two.", "The transition across r²SCAN+rVV10's least direct gap, at a point near k = (0.86, 0, 0.11), is weak: its Kane energy 2|p|²/m is 0.02 eV, as a mean over polarisations. The first transition at that point whose mean Kane energy is 1 eV or more lies 0.81 eV higher.", "Direct absorption that is under 1 per μm, but can still matter in a thick piece, begins at the least direct gap of 4.56 eV.", "Some polarisation reaches 1 per μm at 4.86 eV, and at 5.02 eV all of them do, a spread of 0.16 eV. The first polarisation lies at 27° from c and the last at 47° from c, 74° apart.", "Up to 12 eV, the mean ε₂, smoothed by 0.1 eV, has a peak of 5.8 at 7.1 eV.", "Spin–orbit coupling, which is left out, narrows the least direct gap by 0.21 eV, and may move the onsets by as much."]}, "run_times": {"this_property": ["HSE06 single point with band energies (7 atoms, 24 k-points, bands at 5 k-points): 8 s on 16 vCPUs (AMD EPYC).", "r²SCAN+rVV10 single point with independent-particle optics (7 atoms, 54 k-points, 111 bands, k·p interpolation between the k-points): 57 s on 4 vCPUs (Intel Xeon).", "r²SCAN+rVV10 single point with independent-particle optics (7 atoms, 54 k-points, 1 k-point for the optics, 31 empty bands): 56 s on 4 vCPUs (Intel Xeon).", "Together these used 9.7 vCPU-minutes."]}}